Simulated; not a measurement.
{"formula": "ZnCoTi(PO4)3", "space_group": "R3c", "property": "lattice thermal conductivity", "of": {"temperature_K": 600}, "method": {"name": "the phonons' Boltzmann equation with three-phonon, four-phonon and isotope scattering but none by spins, and wave-like tunnelling between branches, on forces from r²SCAN+U", "program": "The DFT code, phono3py 4.13 and FourPhonon 1.3, with our own scripts for the force constants", "known_error": "In our tests near 300 K, some in PBEsol, crystals that were too anharmonic for this method or had imaginary modes came out at 0.3 to 4 times the measured value."}, "notes": ["The crystal is taken as perfectly ordered, and any mixing of its elements on one kind of site, as in a solid solution, would usually lower the conductivity, and greatly if their masses differ widely.", "The forces are those of the antiferromagnetic state that was calculated, at 0 K. Heat that the spins carry is left out, and so is their scattering of phonons. That scattering would lower the lattice's part, above all where the spins are disordered. In our test at 300 K, MnF₂, MnO and MnTe, and NiO and Fe₂O₃ with a U, came out at 0.7 to 1.4 times their measured conductivities, but Cr₂O₃ at 3.4 times.", "An element's sites are numbered in the order in which the structure lists them.", "Wavevectors q are in the reciprocal axes of the conventional cell.", "The remaining notes are on the crystal's structure and ground state.", "In our tests on oxides, the gap in r²SCAN with a U missed measured ones by 0.5 eV on average, and was about as often too wide as too narrow.", "r²SCAN+U can choose the wrong magnetic order, or give one to a crystal that really has none."], "caution": "Some of these results are doubtful; see the notes after them.", "structure": {"cell": {"a": 8.543, "c": 20.397}, "sites": [["Zn", "6a", 0, 0, -0.0002], ["Co", "6a", 0, 0, 0.1409], ["Ti", "6a", 0, 0, 0.3528], ["P", "18b", 0.0388, 0.3717, 0.412], ["O", "18b", 0.0035, 0.191, 0.8067], ["O", "18b", 0.0193, 0.1824, 0.4213], ["O", "18b", 0.1414, 0.4642, 0.3505], ["O", "18b", 0.1669, 0.4833, 0.7392]], "relaxed_in": "r²SCAN+U (U = 2.3 eV on Co and 1.4 eV on Ti)", "starting_structure": "a calculated one from the Alexandria database"}, "values": {"conductivity_W_per_m_K": null}, "ground_state": {"method": "r²SCAN+U", "program": "dft", "energy_above_hull_meV_per_atom": 35, "magnetic_order": "antiferromagnetic", "kind_of_order_is_decided_in_this_method": false}, "notes_on_the_results": {"notes": ["The conductivity isn't settled, since at 600 K the calculated widths of its phonons are on average 8.2% of their frequencies, and we trust this perturbation theory only up to 8%. The fitted force constants give no imaginary phonon.", "The solution itself came to 1.44 W/(m K), as a mean over directions. That and the figures below may be far off, and count as no values. In our tests, crystals that were too anharmonic mostly came out at 0.4 to 0.9 times their measured conductivities, but CuI at 4 times. The force constants were fitted to the forces in 48 randomly displaced supercells, with Born charges found by perturbation theory with PBEsol+U, on the crystal as relaxed in that, with a U of 3.32 eV on Co.", "By direction, the solution came to 1.52 W/(m K) in the plane of a and b, and 1.29 along c.", "The heat capacity is 3.01 MJ/(m³ K). In displacements as large as classical thermal motion's, the cubic forces are 19% of the harmonic ones. The strongest bonds set that figure, which says little of a loosely held atom. Over all the modes, most of which carry little heat, the phonons' widths are on average 8.2% of their frequencies. Four-phonon collisions make 32% of the scattering of those that carry the heat.", "Half of the heat is carried by phonons below 70 cm⁻¹, and nine tenths below 409, in a spectrum that reaches 1238 and whose widest gap runs from 682 to 922. Half is carried by free paths of over 2.8 nm, in modes that hold 0.49% of the heat capacity. Half is carried by phonons that are faster than 3.1 km/s, and half by those that live longer than 0.79 ps. These medians follow whichever modes still carry the heat, so more scattering can raise them.", "By frequency, in steps of 100 cm⁻¹ from zero, the shares of the heat are 60, 19, 7, 4, 2, 2, 1, 0, 0 and 1%, with 5% above 1000. By branch, counted from the lowest at each wavevector, the first 6 carry 16, 28, 12, 1, 1 and 0%, and the other 102 together 41%.", "These are the 8 modes with the largest shares of the heat on this mesh of 225 wavevectors, each with its number of equivalent wavevectors, its frequency, speed and lifetime, and their joint share: branch 2 at q = (1/5, 0, 0), ×6, 39 cm⁻¹, 4.1 km/s, 6.0 ps, 11.9%; branch 3 at q = (1/5, 0, 0), ×6, 70 cm⁻¹, 5.9 km/s, 1.1 ps, 4.5%; branch 2 at q = (1/5, 0, 1/3), ×6, 43 cm⁻¹, 3.8 km/s, 3.3 ps, 4.5%; branch 1 at q = (0, 1/5, 1/3), ×6, 41 cm⁻¹, 3.7 km/s, 3.4 ps, 4.3%; branch 2 at q = (0, 1/5, 1/3), ×6, 42 cm⁻¹, 4.2 km/s, 2.2 ps, 3.8%; branch 3 at q = (0, 0, 1/3), ×2, 42 cm⁻¹, 7.7 km/s, 2.7 ps, 3.4%; branch 1 at q = (1/5, 0, 1/3), ×6, 42 cm⁻¹, 4.2 km/s, 2.0 ps, 3.4%; branch 2 at q = (0, 1/5, 2/3), ×6, 57 cm⁻¹, 3.3 km/s, 2.0 ps, 1.6%. The modes nearest Γ also stand for the longer waves that the mesh misses, so their shares, and those of the lowest frequencies, depend on the mesh. The four-phonon rates are sampled at random, so the lifetime and share of a mode that is scattered mostly that way can be far off.", "It would be 19% higher without four-phonon scattering, the same with one isotope of each element, and the same by relaxation times. Tunnelling between modes gives 68% of it, or 0.98 W/(m K), which is left out of the shares of the heat above. Our own correction for the longest sound waves, which phono3py's mesh samples poorly, gives 5% of the conductivity. In grains of 100 nm, whose walls scatter every phonon, it is 1.41 W/(m K), or 98% as much. That includes 0.98 W/(m K) of tunnelling, which was calculated again with the walls' scattering added to the modes' widths. Of the heat in those grains, tunnelling aside, half is carried below 73 cm⁻¹ and nine tenths below 424, and the lowest three branches carry 53%. With tunnelling, the conductivity within such a grain is 1.48 W/(m K) along a, 1.48 along b and 1.26 along c. Tunnelling isn't calculated again for the mean values without four-phonon scattering and with one isotope of each element, but is held at 0.98 W/(m K).", "By the fitted force constants, the lowest optical mode at Γ is 83 cm⁻¹, with 49% of its kinetic energy on Zn and 39% on O (18% on O3 and 16% on O1); and the lowest mode of the waves that double the cell, at q = (1/2, 0, 1/2), is 59 cm⁻¹, with 47% of its kinetic energy on O (16% on O3 and 12% on O1), 22% on Zn and 14% on P. A mode can be low because its atoms are heavy, so these shares needn't show which atom is held most loosely.", "At 600 K its phonons are strongly damped. Heat then also shifts their frequencies, which is left out, and can change the value by a third or more.", "A separate calculation of its harmonic spectrum, by frozen waves, found no imaginary mode at its own wavevectors."]}, "run_times": {"this_property": ["Drawing of randomly displaced supercells: 6 s on 4 vCPUs (Intel Xeon).", "r²SCAN+U single point, 52 runs (spin-polarised): from 63 s (108 atoms, 4 k-points) to 9.0 min (180 atoms, 4 k-points) on 16 vCPUs (Intel Xeon), summing to 2.7 h.", "PBEsol+U single point, 2 runs (36 atoms, 3×3×3 k-mesh, spin-polarised): 58 s each on 4 vCPUs (Intel Xeon).", "PBEsol+U single point (36 atoms, 98 k-points, spin-polarised): 53 s on 16 vCPUs (Intel Xeon).", "PBEsol+U search for the lowest filling of the orbitals (36 atoms, 9 k-points, spin-polarised, light settings): 2.4 min on 4 vCPUs (Intel Xeon).", "PBEsol+U relaxation (36 atoms, 3×3×3 k-mesh, spin-polarised, 6 steps): 35 s on 16 vCPUs (Intel Xeon).", "PBEsol+U single point with band energies, 2 runs (36 atoms, 98 k-points, spin-polarised): 49 s (bands at 26 k-points) and 60 s (bands at 44 k-points) on 16 vCPUs (Intel Xeon).", "PBEsol+U DFPT permittivity and Born charges with their ground state (36 atoms, 4×4×4 k-mesh, further k-points of its own for the field's response, spin-polarised): 5.3 min on 16 vCPUs (Intel Xeon).", "phono3py and FourPhonon, phonon Boltzmann transport with three-phonon scattering and randomly sampled four-phonon processes, after a fit of force constants to given forces (36 atoms, 225 three-phonon q-points): 15 min on 16 vCPUs (Intel Xeon).", "Together these used 50 vCPU-hours."]}}